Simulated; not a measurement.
{"formula": "CeTl2Sn", "space_group": "P4/mmm", "property": "Bader charges", "method": {"name": "r²SCAN, with Bader's analysis of the density", "program": "our DFT code", "known_error": "In our tests on over 100 crystals, our DFT code's and VASP's mean charges of an element differed by 0.01 e in the median, and by about 0.3 e at most, in perchlorates, where our DFT code's match a calculation with all the electrons."}, "notes": ["A Bader charge is not an oxidation state: in a salt it's usually smaller, and in an alloy it also counts how the atoms share the space.", "Our own script averages the atoms' charges, and gives any maximum of the density on a bond between two like atoms of a non-metal or metalloid to those atoms.", "Electrons between the atoms, as in an electride, count as an atom's unless the density has a maximum there.", "The values leave out spin–orbit coupling.", "The remaining notes are on the crystal's structure and ground state.", "r²SCAN leaves the 4f electron of trivalent Ce at the Fermi level, which can make an insulator a metal. A partly filled 4f shell has several states in r²SCAN, and a calculation can end in one that is up to 0.1 eV per atom above the lowest.", "r²SCAN can give a metal moments that are too large, or that the real one lacks, and can choose the wrong order."], "caution": "The crystal's structure or ground state is in some doubt; see the notes after the results.", "structure": {"cell": {"a": 4.743, "c": 4.91}, "sites": [["Ce", "1a", 0, 0, 0], ["Tl", "2e", 0, 0.5, 0.5], ["Sn", "1c", 0.5, 0.5, 0]], "relaxed_in": "r²SCAN", "starting_structure": "a calculated one from the Open Quantum Materials Database"}, "values": {"mean_charges_e": {"Ce": 1.34, "Tl": -0.38, "Sn": -0.57}, "mean_basin_volumes_Å3": {"Ce": 22.9, "Tl": 28.5, "Sn": 30.5}}, "ground_state": {"method": "r²SCAN", "program": "our DFT code", "energy_above_hull_meV_per_atom": 0, "magnetic_order": "antiferromagnetic"}, "notes_on_the_results": {"notes": ["The remaining notes are on the crystal's structure and ground state.", "In its magnetic order, a distortion strains the crystal by up to 0.9%, which is averaged out in the structure that is given."]}, "run_times": {"this_property": ["Our DFT code, r²SCAN single point with Bader charges (8 atoms, 432 k-points, spin-polarised): 30 s on 16 vCPUs (Intel Xeon)."]}}